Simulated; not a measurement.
{"formula": "VOF3", "space_group": "P2_1/c", "property": "band gap under pressure", "method": {"name": "r²SCAN+rVV10, from cells of slightly less and more volume with the shape and atoms relaxed, at 0 K", "program": "dft", "known_error": "In our tests of r²SCAN on nine mostly stiff crystals without moments, the gap's dE/d ln V was on average 1.0 eV from the measured one and its dE/dP 7 meV per GPa, though a soft crystal's error per GPa can be many times that."}, "notes": ["Its molecules, chains or layers are only weakly bound to one another, so the modulus, and any slope per GPa, is rough.", "The remaining notes are on the crystal's structure and ground state.", "In our tests on thirteen oxides of pentavalent V, the gap in r²SCAN was from 13% narrower than the measured one to 30% wider, and more often wider."], "caution": "Some of these results are doubtful; see the notes after them.", "values": {"gap_slope_with_pressure_meV_per_GPa": -38.3, "gap_slope_with_log_volume_eV": 0.74, "least_direct_gap_slope_with_log_volume_eV": 0.55, "hydrostatic_bulk_modulus_GPa": 19.3}, "structure": {"cell": {"a": 5.483, "b": 4.991, "c": 9.255, "beta": 91.19}, "sites": [["V", "4e", 0.1746, 0.0836, 0.3758], ["O", "4e", 0.3029, 0.1664, 0.9406], ["F", "4e", 0.0478, 0.2066, 0.2102], ["F", "4e", 0.1537, 0.6365, 0.0458], ["F", "4e", 0.4105, 0.6105, 0.8146]], "relaxed_in": "r²SCAN+rVV10", "starting_structure": "a measured one from the Crystallography Open Database"}, "ground_state": {"method": "r²SCAN+rVV10", "program": "dft", "energy_above_hull_meV_per_atom": 0, "band_gap_eV": 3.79, "magnetic_order": "none"}, "notes_on_the_results": {"notes": ["With 2% less and more volume (steps of 0.02 in ln V), and the shape and atoms relaxed, the pressure changes by +0.42 and −0.35 GPa, which is a bulk modulus of 19.3 GPa. Each 1% of volume changes a by 0.38%, b by 0.49% and c by 0.13%, and the angles too.", "The r²SCAN+rVV10 gap changes by −15 meV when squeezed and by +15 meV when stretched, so dE/d ln V is 0.74 eV and dE/dP is −38.3 meV per GPa.", "The least direct gap changes by −11 meV when squeezed and by +11 meV when stretched, so its dE/d ln V is 0.55 eV and its dE/dP is −28.7 meV per GPa.", "A slope of under 1 eV in the volume is within the method's error, so even its sign is unsure."]}, "run_times": {"this_property": ["r²SCAN+rVV10 relaxation in a fixed cell, 9 runs (20 atoms, 150 k-points): from 8 s (2 steps) to 30 s (7 steps) on 16 vCPUs (AMD EPYC), summing to 2.3 min.", "r²SCAN+rVV10 single point with band energies, 3 runs (20 atoms, 36 k-points, bands at 46 k-points): 6 to 10 s each on 16 vCPUs (AMD EPYC), summing to 24 s.", "Together these used 43 vCPU-minutes."]}}